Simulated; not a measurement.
{"formula": "Na4AlSbO6", "space_group": "C2", "property": "band gap", "method": {"name": "HSE06, without phonons or spin–orbit coupling, but for the values that name the coupling", "program": "dft", "known_error": "In our tests on crystals other than halides to which it gave 4 to 6 eV, HSE06 missed 14 measured band gaps by 0.4 eV on average, nearly always too narrow, and 28 edges of absorption by as much, either way."}, "notes": ["HSE06's band edges were sought on its k-mesh, at points where the ground state's bands lie at or near their edges, and where its own levels pointed to a narrower gap. So a place that symmetry doesn't fix is usually taken from those bands, and is only rough.", "The change that spin–orbit coupling makes to the gap is from HSE06 made self-consistent with it.", "Coordinates of k are in the reciprocal axes of the conventional cell."], "structure": {"cell": {"a": 5.307, "b": 9.189, "c": 5.678, "beta": 108.54}, "sites": [["Na", "2a", 0, 0, 0], ["Na", "2a", 0, 0.3141, 0], ["Na", "2a", 0, 0.6641, 0], ["Na", "2b", 0, 0.1578, 0.5], ["Al", "2b", 0, 0.8256, 0.5], ["Sb", "2b", 0, 0.4907, 0.5], ["O", "4c", 0.1936, 0.6609, 0.7031], ["O", "4c", 0.238, 0.8444, 0.2972], ["O", "4c", 0.2471, 0.4685, 0.2968]], "relaxed_in": "r²SCAN", "starting_structure": "a calculated one from the Open Quantum Materials Database"}, "values": {"band_gap_eV": 5.08, "gap_type": "indirect", "valence_top_at": "near k = (0.38, 0.38, −0.14)", "conduction_bottom_at": "Γ", "least_direct_gap_eV": 5.18, "least_direct_gap_at": "Γ", "band_gap_with_spin_orbit_eV": 5.08, "least_direct_gap_with_spin_orbit_eV": 5.17}, "ground_state": {"method": "r²SCAN", "program": "dft", "energy_above_hull_meV_per_atom": 20, "band_gap_eV": 4.03, "band_gap_with_spin_orbit_eV": 4.04, "magnetic_order": "none"}, "run_times": {"this_property": ["HSE06 single point with band energies, 2 runs (12 atoms): 12 s (30 k-points, bands at 1 k-point) and 30 s (36 k-points, bands at 4 k-points) on 16 vCPUs (Intel Xeon).", "HSE06+SOC single point with band energies (12 atoms, 30 k-points, bands at 1 k-point): 1.9 min on 16 vCPUs (Intel Xeon).", "Together these used 42 vCPU-minutes."]}}